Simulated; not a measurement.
{"property": "capture of carriers at a defect's level", "host": "β-Si₃N₄", "formula": "Si3N4", "space_group": "P6_3/m", "defect": "C on a site of Si next to C on a site of Si", "symbol": "C_Si–C_Si", "level": "(-2/-3)", "method": "Every value is calculated by DFT, and not measured, in our plane-wave PAW DFT code. Each is under its method's name: the screened hybrid HSE06; DD-r²SCAN, which is r²SCAN with a share of 1/ε∞ = 0.248 of unscreened exact exchange; the middle-range hybrid HISS; or plain r²SCAN, whose gap is too narrow. The cell has 168 sites, on r²SCAN's lattice, with one mean-value k-point and smooth cutoffs centred on 480 eV (HSE06 and HISS) and 510 eV (DD-r²SCAN and r²SCAN). Each charge's start came from a search of many sites, shapes and spins in r²SCAN and HSE06, on an earlier build. HSE06 relaxed those starts. To find two states that a downhill path joins, one charge's structure is then given the other charge and relaxed. Each method relaxed both states at those spins, and followed each along the line through the minima, with closed shells kept unpolarised. Lower electronic states were searched for at both minima's structures, and not at the other points. The points take a looser SCF tolerance than the default, which moved a test's energy by under 0.2 meV. Where the carrier leaves its orbital on the defect, the difference of the two curves is extended as a straight line. Levels have Kumagai and Oba's correction (Phys. Rev. B 89, 195205), and count from that method's own band edges. The ions beyond the cell are added, as a second vibration that a point charge displaces, to the relaxation energies, Huang–Rhys factors, light, barriers and cross-sections. Cross-sections follow Alkauskas, Yan and Van de Walle (Phys. Rev. B 90, 075202), on each method's anharmonic curves. All take HSE06's electron–phonon coupling with the bands within 26 meV of the edge, uncorrected for the cell's charge, and a point charge's Sommerfeld factor at HSE06's harmonic mean mass. That analysis is by our own code. There is no spin–orbit coupling, dispersion term, vibrational entropy or narrowing of the gap by vibrations.", "lab_check": {"result": "This kind missed most of the marks that were set before it was compared with measurements. Only its levels passed. The figures are HSE06's, mostly for Si, Ge and GaN, and no gate oxide or silicon nitride was checked.", "levels": "Passed in HSE06 and DD-r²SCAN, and missed in the other two. 55 of 57 were found, and missed by 0.13 eV on average (10% of the gap), and by up to 0.67. DD-r²SCAN's missed by 0.13, HISS's by 0.18 and r²SCAN's by 0.28. Differences within a host missed by 0.14 eV, which is 90% of their mean size, though those over 0.2 eV had the right sign in 93% of pairs. The only three in oxides (Ga₂O₃ and ZnO) were all about 0.4 eV too shallow (34 to 71% of their depth). HSE06's gaps of GaN and AlN are 8% too narrow, and the other hybrids' 5 to 16% too wide. Oxides' gaps may be further off.", "relaxation_energies": "Missed. 20 were too large by 0.17 eV on average (53% of the measured mean), as an offset and not a factor, and the other hybrids' were larger still. In GaN about 0.07 eV of that comes from how the measured ones are defined. Changes within a host were good to 28%, and those over 0.1 eV had the right sign in 96% of pairs. Ten phonon energies were 37% too low, largely as they leave out the ions beyond the cell.", "light": "Missed. All 16 energies were too low, by 0.45 eV on average (17%; DD-r²SCAN's missed by 12% and HISS's by 11%) and by up to 1.3 in ZnO, though changes over 0.2 eV within a host all had the right sign. Ten widths in GaN were within 11% on average, but their order was unreliable.", "cross_sections": "Missed badly. 30 of 44 got a value. The 16 that release under three times their relaxation energy were off by a median factor of 10, and by up to 10⁵. The other 14 were off by a median factor of about 6,000, and by up to 10¹⁰ or more, nearly all too low, as were all 7 at attractive centres.", "barriers": "Missed. The cross-sections' own had a value for only 11, which missed by 0.02 eV on average, or as much as their size. Of the 16 classical barriers on the curves, 8 were under 0.1 eV, and the rest were 0.12 to 2.3 eV. So a high barrier or a small cross-section here doesn't show that the real capture is slow."}, "known_error": "A random sample, of 69 levels of 25 defects, was repeated in HSE06 in a cell about twice as large, at one k-point. In gaps over 2 eV the levels moved by 0.3% of the gap on average, the relaxation energies by 1.5% of their mean and the barriers by 5% of theirs. In narrower gaps those were 1.3%, 7% and 27%, the last mostly in a few cases. Cross-sections typically moved under twofold, but at worst by over 10⁵ (in Ge). By the later, fuller set of those repeats, about one in nine distances between the minima, and one in seven Huang–Rhys factors, moved by 10% or more. Searching 26 crossings in all coordinates changed their barriers by about 20% of their mean, and lowered 5 by over 0.1 eV. In a small cell, VASP's HSE06 repeated 172 sums of the two relaxation energies to 0.3% of their mean in the wider gaps, and to 0.5% in the narrower. In one more it ended in another electronic state, and was 55% higher. A barrier that rests on an extended curve is rough. Searching 61 defects again, with three times the random moves, found a lower state at 7 of their 183 stable charges (4%).", "definitions": "Q is the mass-weighted distance along the straight line from the higher charge's minimum (x = 0) to the lower's (x = 1). A charge's relaxation energy is its energy at the other's structure above its own minimum. Its phonon energy is from the cell's curvature along Q about that minimum, and its Huang–Rhys factor counts the phonons in its relaxation. A barrier on the curves is the least classical energy at which the two states meet, with the carrier at its band's edge. Tunnelling or a crossing off the line can make a real activation energy far lower, and a repulsive centre's field adds to it. Marcus's is (released − λ)²/4λ, for the mean relaxation energy λ, where the two are within twofold. A capture is inverted if it releases more than the final charge's relaxation energy. Light's energies are vertical ones, between the level and that band's edge. They're given where they lie in the gap and both charges keep the carrier on the defect, and don't show that it glows. A width is at half height, for a Gaussian. It takes one vibration along the line for all those in the cell, and so is narrower than they would give wherever soft and stiff ones both take part. A cross-section is for direct capture by many phonons alone, into one final structure, and is the coefficient over √(3kT/m), with the density-of-states mass. It leaves out capture through excited or hydrogen-like states, other vibrations, Auger capture and light, so a real one can be far larger. The carrier is taken to be in its band, though many oxides trap holes by themselves. A host's atom between the sites, with an empty site beside it, has sometimes just swung aside by about 1 Å, with its bonds whole. A small v is a vacancy.", "notes_with_values_in_HSE06_unless_they_name_another_method": ["Some of these results are doubtful; see the notes after them."], "band_gap_eV": {"HSE06": 5.77, "DD-r²SCAN": 6.95, "HISS": 6.62, "r²SCAN": 4.99}, "level_above_valence_band_eV": {"HSE06": 3.33, "DD-r²SCAN": 3.7, "HISS": 3.79, "r²SCAN": 2.57}, "distance_between_the_minima_u½Å": {"HSE06": 3.89, "DD-r²SCAN": 3.78, "HISS": 3.8, "r²SCAN": 3.79}, "longest_move_of_an_atom_Å": {"HSE06": 0.81, "DD-r²SCAN": 0.79, "HISS": 0.79, "r²SCAN": 0.81}, "part_of_each_relaxation_energy_from_ions_beyond_the_cell_eV": 0.21, "states": [{"charge": -2, "net_spin_μB": 0, "structure_in_HSE06": "One C lies between the sites, with 2 N at 1.29 to 1.36 Å and 1 C at 1.45 Å. One C lies between the sites, with 3 N at 1.43 to 1.59 Å and 1 C at 1.45 Å. A 4-fold site of Si is empty, 1.11 Å from the C and 1.69 Å from the C. A 4-fold site of Si is empty, 2.07 Å from the C and 1.85 Å from the C. The two empty sites are 2.91 Å apart. Those two atoms are 1.45 Å apart.", "relaxation_energy_eV": {"HSE06": 1.45, "DD-r²SCAN": 1.46, "HISS": 1.58, "r²SCAN": 1.23}, "phonon_energy_meV": {"HSE06": 63, "DD-r²SCAN": 64, "HISS": 69, "r²SCAN": 57}, "Huang_Rhys_factor": {"HSE06": 21.0, "DD-r²SCAN": 21.0, "HISS": 22.0, "r²SCAN": 20.0}}, {"charge": -3, "net_spin_μB": 1, "structure_in_HSE06": "One C lies between the sites, with 2 N at 1.24 to 1.49 Å and 1 C at 1.48 Å. One C lies between the sites, with 2 N at 1.41 to 1.43 Å and 1 C at 1.48 Å. A 4-fold site of Si is empty, 1.00 Å from the C and 1.68 Å from the C. A 4-fold site of Si is empty, 2.05 Å from the C and 1.99 Å from the C. The two empty sites are 2.91 Å apart. Those two atoms are 1.48 Å apart.", "relaxation_energy_eV": {"HSE06": 2.24, "DD-r²SCAN": 2.42, "HISS": 2.36, "r²SCAN": 2.31}, "phonon_energy_meV": {"HSE06": 58, "DD-r²SCAN": 60, "HISS": 61, "r²SCAN": 57}, "Huang_Rhys_factor": {"HSE06": 37.0, "DD-r²SCAN": 39.0, "HISS": 37.0, "r²SCAN": 39.0}}], "electron_capture": {"reaction": "C_Si–C_Si(-2) + e⁻ → C_Si–C_Si(-3)", "centre": "repulsive", "energy_released_eV": {"HSE06": 2.44, "DD-r²SCAN": 3.25, "HISS": 2.84, "r²SCAN": 2.41}, "barrier_rests_on_an_extended_curve_in": "HSE06, DD-r²SCAN, HISS and r²SCAN", "barrier_on_the_curves_eV": {"DD-r²SCAN": 0.04}, "Marcus's_barrier_eV": {"HSE06": 0.05, "DD-r²SCAN": 0.22, "HISS": 0.1, "r²SCAN": 0.06}, "emitted_light_eV": {"HSE06": 0.19, "DD-r²SCAN": 0.84, "HISS": 0.48, "r²SCAN": 0.1}, "absorbed_light_that_frees_the_carrier_eV": {"HSE06": 3.89, "DD-r²SCAN": 4.71, "HISS": 4.42, "r²SCAN": 3.65}, "doubts_on_the_cross_section": "A point charge overstates the repulsion of so heavy or weakly screened a carrier.", "direct_multiphonon_cross_section_at_300_K_cm²": {"HSE06": 3.8e-22, "DD-r²SCAN": 3e-20, "HISS": 5.4e-22, "r²SCAN": 4.4e-21}, "its_range_among_the_hybrids_in_decades": 1.9, "in_HSE06": {"coupling_eV_per_u½Å": 0.021, "coupling_taken_at": "C_Si–C_Si(-3)", "Sommerfeld_factor_at_300_K": 1.1e-05, "coefficient_at_300_K_cm³_per_s": 5.3e-15, "cross_section_cm²": {"150 K": 3.2e-24, "450 K": 5.9e-21}, "its_activation_energy_near_300_K_eV": 0.18}}, "hole_capture": {"reaction": "C_Si–C_Si(-3) + h⁺ → C_Si–C_Si(-2)", "centre": "attractive", "energy_released_eV": {"HSE06": 3.33, "DD-r²SCAN": 3.7, "HISS": 3.79, "r²SCAN": 2.57}, "barrier_on_the_curves_eV": {"HSE06": "not found, as the level stops moving", "DD-r²SCAN": "not found, as the level stops moving", "HISS": "not found, as the level stops moving", "r²SCAN": "not found, as the level stops moving"}, "Marcus's_barrier_eV": {"HSE06": 0.3, "DD-r²SCAN": 0.4, "HISS": 0.42, "r²SCAN": 0.09}, "emitted_light_eV": {"HSE06": 1.88, "DD-r²SCAN": 2.24, "HISS": 2.21, "r²SCAN": 1.34}, "its_width_at_0_K_eV": {"HSE06": 0.43, "DD-r²SCAN": 0.43, "r²SCAN": 0.42}, "absorbed_light_that_frees_the_carrier_eV": {"HSE06": 5.58, "DD-r²SCAN": 6.12, "HISS": 6.15, "r²SCAN": 4.89}, "no_cross_section": "The curves give none."}, "agreement_between_methods": {"the_level_lies": {"in the gap's upper half": "HSE06, DD-r²SCAN, HISS and r²SCAN"}, "the_electron's_capture_is": {"inverted": "HSE06, DD-r²SCAN, HISS and r²SCAN"}, "the_hole's_capture_is": {"inverted": "HSE06, DD-r²SCAN, HISS and r²SCAN"}, "range_of_λ_among_the_hybrids_as_percent_of_its_mean": 6}, "atoms_in_HSE06": {"orbital_that_takes_the_carrier": "By Löwdin's projections at x = 0.43 and one k-point, which can make like atoms differ, it has 49% on C2 (mostly p), 22% on N1 (mostly p) and 5% on N4 (mostly p), and 1% on the half of the atoms that is furthest from the defect.", "bonds_and_near_distances_that_change_most_Å_from_-2_to_-3": ["N1–C2 1.589 → 2.374", "N1–Si3 1.845 → 1.671", "N2–C1 1.363 → 1.490", "N1–C1 1.286 → 1.241", "Si3–N9 1.724 → 1.765", "Si1–N4 1.752 → 1.719"], "columns": "atom | place at x = 0, in Å from the defect's middle | move to x = 1, in Å | moments at x = 0 and 1, in μB | Bader charges likewise", "nearest_atoms": ["C1 | -0.60 -0.09 0.37 | 0.11 0.21 0.02 | 0.00 0.03 | 1.23 1.27", "C2 | 0.75 -0.36 -0.06 | 0.06 -0.10 0.09 | 0.00 0.51 | 0.92 0.72", "N1 | -0.02 1.02 0.07 | -0.77 0.27 0.03 | 0.00 0.08 | -1.40 -1.76", "N2 | -1.57 -0.71 1.09 | 0.15 -0.08 0.01 | 0.00 0.01 | -1.90 -1.94", "N3 | 1.32 -0.80 -1.29 | 0.01 -0.04 0.05 | 0.00 0.06 | -1.87 -1.91", "N4 | 1.46 -0.84 1.10 | 0.02 -0.13 0.07 | 0.00 0.07 | -1.90 -1.97", "N5 | 0.03 1.24 -3.16 | -0.03 0.03 -0.01 | 0.00 0.00 | -2.30 -2.31", "N6 | -0.02 1.25 2.87 | 0.01 0.04 0.01 | 0.00 0.00 | -2.32 -2.32", "N7 | -1.57 -0.91 -1.60 | 0.05 -0.07 -0.05 | 0.00 0.00 | -2.25 -2.29", "Si1 | 1.13 -2.55 1.29 | 0.01 -0.10 0.01 | 0.00 0.03 | 3.18 3.19", "Si2 | -2.23 -1.20 2.69 | 0.06 0.00 -0.05 | 0.00 0.00 | 3.18 3.17", "Si3 | -0.27 2.84 -0.12 | -0.11 0.06 -0.01 | 0.00 0.01 | 3.17 3.18", "N8 | -1.12 3.31 1.30 | 0.05 0.21 0.05 | 0.00 0.00 | -2.39 -2.38", "N9 | 1.31 3.53 -0.14 | -0.04 0.00 0.00 | 0.00 0.00 | -2.39 -2.39"]}, "curves_in_HSE06": {"columns": "x | Q in u½Å | the cell's energy in eV above its own minimum, of C_Si–C_Si(-2) | of C_Si–C_Si(-3). Brackets mark a point that the curve leaves out, as one charge's electrons are changing their state there or before it, and a dash one that wasn't obtained.", "points": ["-0.49 | -1.90 | 2.614 | (4.173)", "-0.37 | -1.45 | 1.419 | (3.096)", "-0.26 | -1.00 | 0.623 | (2.419)", "-0.16 | -0.62 | 0.222 | (2.114)", "0.00 | 0.00 | 0.000 | (2.038)", "0.14 | 0.56 | 0.126 | (2.269)", "0.29 | 1.11 | 0.398 | 1.979", "0.43 | 1.67 | 0.679 | 1.399", "0.57 | 2.22 | 0.881 | 0.880", "0.71 | 2.78 | 0.994 | 0.437", "0.86 | 3.34 | 1.082 | 0.121", "1.00 | 3.89 | 1.244 | 0.000", "1.16 | 4.51 | 1.611 | 0.167", "1.30 | 5.05 | 2.157 | 0.605", "1.45 | 5.64 | 3.009 | 1.387", "1.62 | 6.31 | 4.228 | 2.564"]}, "host_crystal": {"primitive_cell_Å": ["0.0000 0.0000 -2.9061", "3.8027 -6.5865 0.0000", "-7.6055 0.0000 0.0000"], "supercell_matrix": [[0, 2, 1], [0, 1, -1], [-4, -1, 0]], "nearest_image_Å": 13.2, "means_over_directions_in_r²SCAN": {"optical_permittivity": 4.02, "static_permittivity": 7.75, "mean_longitudinal_optical_phonon_meV": 130}, "masses_of_one_band_and_valley_in_HSE06": {"electron": {"density_of_states": 0.71, "harmonic_mean": 0.47}, "hole": {"density_of_states": 1.0, "harmonic_mean": 0.96}}}, "notes_on_the_results": {"notes_with_values_in_HSE06_unless_they_name_another_method": ["This C_Si–C_Si(-2) lies 2.03 eV above the lowest that was found at that charge, and so is metastable. The level between the two charges' lowest states is at 5.37 eV from the valence band's edge.", "In C_Si–C_Si(-2), C has left its site.", "In C_Si–C_Si(-3), C has left its site.", "C_Si–C_Si(-3) is never the lowest charge (a negative U), by at least 0.84 eV: -2 and -4 are equal at 4.53 eV from the valence band's edge.", "In HSE06, DD-r²SCAN, HISS and r²SCAN the level stops moving along the line before it reaches the valence band. An excited state, which an extended curve may follow, or other motions could still take it there, so this doesn't show that holes are captured slowly.", "In HSE06, DD-r²SCAN, HISS and r²SCAN the carrier changes its orbital on the defect between the minima. The curves keep to one orbital, so barriers beyond that change are less sure.", "In HSE06, DD-r²SCAN, HISS and r²SCAN an atom moves by over 0.6 Å, so one straight vibration describes the change only roughly."]}, "run_times": ["HSE06 relaxation and search for lower electronic states in our DFT code, 4 runs (168 atoms): 18 to 32 s each on one H100.", "HSE06 in our DFT code: both charges' relaxations, the points of both curves, and the searches for lower electronic states (168 atoms): 147 s on one H100.", "HSE06 relaxation of the perfect supercell, and band edges in the primitive cell, in our DFT code (168 atoms): 27 s on one H200.", "HSE06 electron–phonon couplings with the band edges in our DFT code (168 atoms): 73 s on one H100.", "DD-r²SCAN in our DFT code: both charges' relaxations, the points of both curves, and the searches for lower electronic states (168 atoms): 190 s on one H100.", "DD-r²SCAN relaxation of the perfect supercell, and band edges in the primitive cell, in our DFT code (168 atoms): 17 s on one H200.", "HISS in our DFT code: both charges' relaxations, the points of both curves, and the searches for lower electronic states (168 atoms): 195 s on one H100.", "HISS relaxation of the perfect supercell, and band edges in the primitive cell, in our DFT code (168 atoms): 37 s on one H200.", "r²SCAN in our DFT code: both charges' relaxations, the points of both curves, and the searches for lower electronic states (168 atoms): 750 s on 32 vCPUs (AMD EPYC 9755).", "r²SCAN relaxation of the perfect supercell, and band edges in the primitive cell, in our DFT code (168 atoms): 12 s on 32 vCPUs (AMD EPYC)."]}